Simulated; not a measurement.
{"formula": "MnAuSb", "space_group": "F-43m", "property": "relaxed structure and formation energy", "method": {"name": "r²SCAN", "program": "dft", "known_error": "On magnetic metals in our tests, it missed measured formation enthalpies by 0.08 eV per atom and volumes by 2% on average. Its competing phases and elements may have used any of our builds. Put on one zero, their energies agreed within 0.13 meV per atom in nine of ten, but about one magnetic run in fifty ended in another state."}, "notes": ["A learned potential took the relaxation's first steps, and DFT finished it. No distortion of lower symmetry was looked for, except any that an order of spins or orbitals brings, so the crystal may be unstable against one.", "The values with spin–orbit coupling rest on a further run, with no atom moved and the spins started along c. All the others leave it out.", "The hull is built from a list of measured and predicted phases of these elements, in the same method. Most of those were relaxed by a learned potential and then loosely by DFT, which in a few left the potential's cell as it was.", "In our tests the cohesive energies of 22 transition metals missed by 0.4 eV per atom on average, and a compound carries its elements' errors in proportion.", "The states at the Fermi level are averaged over about 0.1 eV.", "A crystal with this formula and space group has been made, but this one began from another, predicted structure, and needn't have the same arrangement of atoms.", "The formation energy is relative to antiferromagnetic δ-Mn (lower in r²SCAN than its usual form), fcc Au and rhombohedral Sb.", "r²SCAN can give a metal moments that are too large, or that the real one lacks, and can choose the wrong order.", "r²SCAN's large moments on Mn made several metals' volumes over 5% too large in our tests."], "values": {"formation_energy_eV_per_atom": -0.118, "energy_above_hull_meV_per_atom": 115, "cohesive_energy_eV_per_atom": 3.18, "band_gap_eV": 0.0, "states_at_fermi_level_per_eV_per_atom": 0.33, "unenhanced_sommerfeld_coefficient_mJ_per_K2_per_mol_of_atoms": 0.79, "density_g_per_cm3": 9.76, "volume_Å3_per_atom": 21.2, "magnetic_order": "ferromagnetic", "kind_of_order_is_decided_in_this_method": true, "net_moment_μB_per_formula_unit": 3.78, "formation_energy_with_spin_orbit_eV_per_atom": -0.111, "band_gap_with_spin_orbit_eV": 0.0, "states_at_fermi_level_with_spin_orbit_per_eV_per_atom": 0.34, "dimensions_of_bonding": 3, "is_polar": false, "nearest_neighbours_Å": {"Mn–Au": 2.74, "Mn–Sb": 2.74}, "neighbours": {"Mn": "4 Au at 2.74 Å and 4 Sb at 2.74 Å", "Au": "4 Mn at 2.74 Å and 6 Sb at 3.17 Å", "Sb": "4 Mn at 2.74 Å and 6 Au at 3.17 Å"}, "lowest_mixture_of_other_formulas": [{"formula": "Mn2Au3", "space_group": "I4/mmm", "share_of_atoms": 0.556, "formation_energy_eV_per_atom": -0.326, "structure_is_from": "Alexandria"}, {"formula": "MnSb", "space_group": "P6_3/mmc", "share_of_atoms": 0.222, "formation_energy_eV_per_atom": -0.235, "structure_is_from": "the Materials Project"}, {"formula": "Sb", "share_of_atoms": 0.222}], "energy_above_that_mixture_meV_per_atom": 115}, "measured": ["Measured: volume 21.58 Å³/atom (diffraction)."], "structure": {"cell": {"a": 6.336}, "sites": [["Mn", "4a", 0, 0, 0], ["Au", "4c", 0.25, 0.25, 0.25], ["Sb", "4d", 0.75, 0.75, 0.75]], "relaxed_in": "r²SCAN", "before_relaxation": {"source": "a calculated one from the Open Quantum Materials Database", "space_group": "F-43m", "cell": {"a": 6.324}, "sites": [["Mn", "4a", 0, 0, 0], ["Au", "4c", 0.25, 0.25, 0.25], ["Sb", "4d", 0.75, 0.75, 0.75]]}}, "notes_on_the_results": {"notes": ["Another structure of this formula, a measured one (COD 1510238) in space group F-43m too but with its atoms arranged differently, lies 80 meV per atom below the crystal. That structure has a formation energy of −0.198 eV per atom and 22.0 Å³ per atom, and is listed with 3 atoms in its primitive cell. On its own mesh of k-points, that structure's gap is zero in r²SCAN (a full calculation may find another magnetic order, and a gap that differs by about 1 eV)."]}, "run_times": {"relaxation_and_ground_state": ["The learned potential PET-OMat, first guess at the structure, which DFT may not use (3 atoms): 10 s on 4 vCPUs (AMD EPYC).", "r²SCAN single point, 7 runs (spin-polarised): from 5 s (3 atoms, 5×5×5 k-mesh) to 35 s (6 atoms, 864 k-points) on 4 vCPUs (Intel Xeon), summing to 2.1 min.", "r²SCAN single point (12 atoms, 1,024 k-points, spin-polarised): 41 s on 16 vCPUs (Intel Xeon).", "r²SCAN relaxation (3 atoms, 9×9×9 k-mesh, spin-polarised, 4 steps): 14 s on 4 vCPUs (Intel Xeon).", "r²SCAN relaxation, 3 runs (spin-polarised): from 8 s (3 atoms, 15×15×15 k-mesh, 4 steps) to 28 s (6 atoms, 864 k-points, 6 steps) on 16 vCPUs (Intel Xeon), summing to 48 s.", "r²SCAN single point with band energies (3 atoms, 16×16×16 k-mesh, bands at 132 k-points, spin-polarised): 53 s on 4 vCPUs (Intel Xeon).", "r²SCAN single point with density of states (3 atoms, 13×13×13 k-mesh, spin-polarised): 13 s on 4 vCPUs (AMD EPYC).", "r²SCAN+SOC single point with density of states (3 atoms, 13×13×13 k-mesh): 29 s on 16 vCPUs (Intel Xeon).", "Together these used 46 vCPU-minutes."]}}